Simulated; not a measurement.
{"formula": "Sc4O", "space_group": "Cmce", "property": "Bader charges", "method": {"name": "r²SCAN, with Bader's analysis of the density", "program": "our DFT code", "known_error": "In our tests on over 100 crystals, our DFT code's and VASP's mean charges of an element differed by 0.01 e in the median, and by about 0.3 e at most, in perchlorates, where our DFT code's match a calculation with all the electrons."}, "notes": ["Sites are numbered by element in the order of the structure's list, and are given only where an element's atoms differ by 0.05 e or more.", "A Bader charge is not an oxidation state: in a salt it's usually smaller, and in an alloy it also counts how the atoms share the space.", "Our own script averages the atoms' charges, and gives any maximum of the density on a bond between two like atoms of a non-metal or metalloid to those atoms.", "Electrons between the atoms, as in an electride, count as an atom's unless the density has a maximum there.", "The remaining notes are on the crystal's structure and ground state.", "r²SCAN can give a metal moments that are too large, or that the real one lacks, and can choose the wrong order."], "caution": "The crystal's structure or ground state is in some doubt; see the notes after the results.", "values": {"mean_charges_e": {"Sc": 0.4, "O": -1.59}, "charges_of_unlike_sites_e": {"Sc1": 0.65, "Sc2": 0.14}, "mean_basin_volumes_Å3": {"Sc": 21.1, "O": 12.4}}, "structure": {"cell": {"a": 6.4, "b": 11.4, "c": 5.305}, "sites": [["Sc", "8e", 0.25, 0.0706, 0.25], ["Sc", "8f", 0, 0.1681, 0.7818], ["O", "4a", 0, 0, 0]], "relaxed_in": "r²SCAN", "starting_structure": "a calculated one from the Alexandria database"}, "ground_state": {"method": "r²SCAN", "program": "our DFT code", "energy_above_hull_meV_per_atom": 20, "magnetic_order": "ferromagnetic", "kind_of_order_is_decided_in_this_method": false}, "notes_on_the_results": {"notes": ["The remaining notes are on the crystal's structure and ground state.", "The magnetic order is undecided, since the lowest states are too close to rank with confidence."]}, "run_times": {"this_property": ["Our DFT code, r²SCAN single point with Bader charges (10 atoms, 504 k-points, spin-polarised): 27 s on 16 vCPUs (AMD EPYC)."]}}